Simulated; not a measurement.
{"formula": "CsCl", "space_group": "Pm-3m", "property": "the electronic and static permittivities, Born charges and optical vibrations at Γ", "method": {"name": "the dielectric response, starting from the crystal as relaxed in r²SCANh", "program": "our DFT code", "run_in": "r²SCANh", "as_run": ["Our DFT code calculated the response to a field and the vibrations at Γ by perturbation theory in r²SCANh, for the relaxed crystal."], "by_quantity": ["birefringence: r²SCANh, of the electrons alone, at long wavelengths; in size", "refractive index: r²SCANh, of the electrons alone, at long wavelengths"], "in_general": "Perturbation theory gives the electronic permittivity and, except in most magnets, the Born charges. Where it can't take the ground state's functional, another stands in. Harmonic vibrations give the ions' part. Against measurements, r²SCAN's electronic permittivity was typically 5% off (HSE06's 2%), at worst 31% high or 66% low, and the top frequency 3%. Across 120 crystals, r²SCAN's static permittivity was typically 4% off below 20, and 21% above. Our DFT code gives the electrons' response and force constants. A repeat uses VASP. Our own scripts take slopes where runs give only forces or Berry phases, impose symmetry and sum rules, find the modes, and apply Gonze and Lee's formulas."}, "notes": ["Our DFT code calculated the response to a field and the vibrations at Γ by perturbation theory in r²SCANh, for the relaxed crystal."], "structure": {"cell": {"a": 4.136}, "sites": [["Cs", "1a", 0, 0, 0], ["Cl", "1b", 0.5, 0.5, 0.5]], "relaxed_in": "r²SCANh", "starting_structure": "a measured one from the Crystallography Open Database"}, "values": {"electronic_permittivity": 2.67, "static_permittivity": 7.3, "refractive_index": 1.633, "birefringence": 0, "lowest_optical_vibration_at_Γ_in_cm⁻¹": 95, "highest_vibration_at_Γ_without_the_longitudinal_shift_in_cm⁻¹": 95, "highest_vibration_at_Γ_with_the_longitudinal_shift_in_cm⁻¹": 158}, "notes_on_the_results": {"notes": ["Electronic permittivity ε∞, with the ions held: 2.67. Well below the gap and above the vibrations, the mean gives a refractive index of 1.633.", "Born charges in e, as means over directions: Cs +1.30, Cl −1.30.", "Static permittivity, with the ions free and the cell held: 7.32. The ions' part comes from the vibration at 95 cm⁻¹, whose kinetic energy is 79% Cl and 21% Cs.", "Optical vibrations at Γ, without the longitudinal shift, in cm⁻¹: 95* (×3). Those marked * are infrared-active. With the field that a long polar wave brings, the highest frequency in any direction is 158 cm⁻¹."]}, "run_times": {"this_calculation": ["Our DFT code, r²SCANh DFPT Γ-point phonons with their ground state (2 atoms, 128 k-points): 18 s on 16 vCPUs (Intel Xeon).", "Our DFT code, r²SCANh single point (2 atoms, 32 k-points): 10 s on 16 vCPUs (Intel Xeon).", "Our DFT code, r²SCANh DFPT permittivity and Born charges with their ground state, 2 runs (2 atoms): 5 s (32 k-points) and 9 s (128 k-points) on 16 vCPUs (Intel Xeon).", "Together these used 11 vCPU-minutes."]}}